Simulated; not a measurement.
{"formula": "MoTeO6", "space_group": "R-3", "property": "electric field gradients and quadrupole couplings", "method": {"name": "r²SCAN", "program": "dft", "known_error": "In our tests on 74 crystals, 83 quadrupole couplings of various elements lay typically 10% from the measured ones, and within 25% four times in five, though small ones can be far off."}, "notes": ["The gradients are for atoms at rest. Vzz is the tensor's principal value of largest size. A coupling is the size of eQVzz/h, for the isotope's tabulated quadrupole moment Q (Stone, IAEA, INDC(NDS)-0833, 2021).", "Spin–orbit coupling is left out, which can move the gradients at and beside Te. In our tests it moved some heavy elements' by next to nothing, and Bi's in Bi₂Se₃ by over half.", "The remaining notes are on the crystal's structure and ground state.", "The gap in r²SCAN is typically 20 to 30% too narrow, by our tests."], "structure": {"cell": {"a": 5.05, "c": 13.12}, "sites": [["Mo", "3a", 0, 0, 0], ["Te", "3b", 0, 0, 0.5], ["O", "18f", -0.0002, 0.3927, 0.2506]], "relaxed_in": "r²SCAN", "starting_structure": "a calculated one from the Alexandria database"}, "values": {"sites": {"Mo": {"Vzz_1e21_V_per_m2": -1.54, "asymmetry": 0.0, "isotope": "95Mo", "quadrupole_coupling_size_MHz": 0.817, "highest_NQR_line_MHz": 0.245}, "Te": {"Vzz_1e21_V_per_m2": -1.36, "asymmetry": 0.0}, "O": {"Vzz_1e21_V_per_m2": 11.5, "asymmetry": 0.05, "Vzz_axis": "towards a neighbouring Te", "isotope": "17O", "quadrupole_coupling_size_MHz": 7.15, "highest_NQR_line_MHz": 2.14}}}, "ground_state": {"method": "r²SCAN", "program": "dft", "energy_above_hull_meV_per_atom": 56, "magnetic_order": "none"}, "notes_on_the_results": {"notes": ["Among the atoms of O, Vzz lies along 3 different directions.", "By Löwdin's projections, O's p orbital along the axis of Vzz holds 1.47 electrons, and the two across it 1.74 each on average. These counts move charge from anions to cations, so they compare only between sites with like neighbours, and to about 0.03 electron. In our tests such counts followed large changes of a gradient, but not always those of about 10%."]}, "run_times": {"this_property": ["r²SCAN single point with electric field gradients (8 atoms, 432 k-points): 7 s on 4 vCPUs (AMD EPYC).", "r²SCAN single point (8 atoms, 432 k-points): 9 s on 4 vCPUs (AMD EPYC).", "Together these used 64 vCPU-seconds."]}}